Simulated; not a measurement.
{"formula": "Zn2SnSe4", "space_group": "I-4", "property": "effective masses", "method": {"name": "r²SCAN+rVV10 without spin–orbit coupling or phonons, as the bare bands' conductivity masses, averaged over each edge's carriers at 300 K", "program": "The DFT code and BoltzTraP2 26.3.1", "known_error": "In our tests against HSE06 with spin–orbit coupling, r²SCAN's mean masses were 8% off for the electrons of 12 semiconductors and 13% off for the holes of nine, which were mostly too light."}, "notes": ["A carrier's mass is the harmonic mean over directions.", "The distance to the next band is the least at one k-point, among the states within 0.1 eV of the edge.", "Spin–orbit coupling on its heavy atoms can change the masses markedly.", "Spin–orbit coupling splits a degenerate valence top, and can make the holes' density-of-states mass lighter.", "The remaining notes are on the crystal's structure and ground state.", "The gap in r²SCAN+rVV10 is typically 20 to 30% too narrow, by our tests.", "With spin–orbit coupling a gap in r²SCAN+rVV10 is usually too narrow, so it needn't be nearer the real one than the gap without."], "structure": {"cell": {"a": 5.586, "c": 11.244}, "sites": [["Zn", "2a", 0, 0, 0], ["Zn", "2c", 0, 0.5, 0.25], ["Sn", "2b", 0, 0, 0.5], ["Se", "8g", 0.2277, 0.2586, 0.8634]], "relaxed_in": "r²SCAN+rVV10", "starting_structure": "a calculated one from the Alexandria database"}, "values": {"electron_mass_mₑ": 0.17, "electron_masses_by_direction_mₑ": {"in the ab plane": 0.15, "along c": 0.21}, "electron_density_of_states_mass_mₑ": 0.16, "effective_density_of_conduction_states_at_300_K_per_cm3": 1.6e+18, "conduction_bottom_at": "Γ", "distance_to_the_next_conduction_band_eV": 1.48, "hole_mass_mₑ": 0.6, "hole_masses_by_direction_mₑ": {"in the ab plane": 0.55, "along c": 0.73}, "hole_density_of_states_mass_mₑ": 1.5, "effective_density_of_valence_states_at_300_K_per_cm3": 4.7e+19, "valence_top_at": "Γ", "distance_to_the_next_valence_band_eV": 0.0}, "ground_state": {"method": "r²SCAN+rVV10", "program": "dft", "energy_above_hull_meV_per_atom": 27, "magnetic_order": "none"}, "notes_on_the_results": {"notes": ["Two bands meet at the valence top, to within 5 meV."]}, "run_times": {"this_property": ["r²SCAN+rVV10 single point with band energies (7 atoms, 4×4×4 k-mesh, bands at 49 k-points): 12 s on 4 vCPUs (AMD EPYC).", "r²SCAN+rVV10 single point with band energies, 5 runs (7 atoms, 4×4×4 k-mesh): from 9 s (bands at 257 k-points) to 16 s (bands at 255 k-points) on 16 vCPUs, summing to 56 s.", "BoltzTraP2, band interpolation and Boltzmann transport (7 atoms, 4 bands, 787 irreducible k-points): 33 s on 4 vCPUs (AMD EPYC).", "Together these used 18 vCPU-minutes."]}}